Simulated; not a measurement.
{"formula": "WO2F", "space_group": "C2/c", "property": "dielectric response", "method": {"name": "r²SCAN+U (U = 3 eV on W) finite displacements for the vibrations and the Born charges, by forces and Berry phases, and HSE06 perturbation theory for the electronic permittivity, at 0 K, in its magnetic order", "program": "dft", "known_error": "In our tests of this method on magnetic insulators in which HSE06 gave a value, most of them with a U, the electronic permittivity was typically 5% from the measured one (12 crystals, whose mean errors reached 10%), and the static one typically 7% (15, many measured at room temperature, whose mean errors reached 21%), but no tested crystal had a moment on a 4d or 5d metal."}, "notes": ["The indices and the reflectance, at normal incidence, hold well below the gap and above the vibrations, and the polarisability is by Clausius and Mossotti's relation. A single permittivity is a mean over directions, and the single index and the reflectance follow from the mean electronic permittivity. The principal indices are listed lowest first, and the birefringence is their spread.", "Tensors have x along a and y in the plane of a and b, and a Born tensor is that of the atom at its site's listed position, with a row for each direction of the field.", "The listed frequencies are harmonic, at Γ and transverse, with each degenerate set given once. Stability away from Γ wasn't calculated.", "The values leave out spin–orbit coupling.", "The remaining notes are on the crystal's structure and ground state.", "The gap in r²SCAN+U may be too narrow, but a U on Mo or W can also open a gap in a crystal that is really a metal.", "The magnetic orders were compared without spin–orbit coupling, which is strong on W, and can change which is lowest.", "r²SCAN+U can choose the wrong magnetic order, or give one to a crystal that really has none.", "A U can give moments to a compound with one d electron that really has none, as it does the metal SrVO₃, and VO₂, whose ions really pair."], "caution": "Some of these results are doubtful; see the notes after them.", "values": {"static_permittivity": 24.0, "electronic_permittivity": 7.22, "ionic_permittivity": 16.8, "refractive_index": 2.69, "principal_refractive_indices": [1.863, 3.014, 3.016], "birefringence": 1.152, "reflectance_below_the_gap": 0.209, "electronic_polarisability_Å3_per_formula_unit": 9.53, "static_permittivity_tensor": [[14.7, 0, -11.5], [0, 32.3, 0], [-11.5, 0, 25.1]], "electronic_permittivity_tensor": [[5.14, 0, -2.57], [0, 9.08, 0], [-2.57, 0, 7.42]], "born_charges_e": [{"site": "W", "mean": 7.33, "tensor": [[5.78, -0.87, -1.84], [-0.58, 8.6, 1.31], [-1.55, 1.1, 7.61]]}, {"site": "O", "mean": -2.95, "tensor": [[-1.7, 1.48, 1.53], [1.36, -4.02, -2.32], [1.4, -2.24, -3.12]]}, {"site": "F", "mean": -1.43, "tensor": [[-2.38, 0, -1.22], [0, -0.55, 0], [-1.24, 0, -1.37]]}], "infrared_active_frequencies_cm-1": [201, 201, 212, 222, 233, 279, 301, 303, 336, 508, 649, 649], "permittivity_that_each_adds": [5.79, 5.2, 0.49, 0.01, 0.07, 0.01, 0.47, 0.43, 0.84, 0.42, 1.56, 1.55], "other_optical_frequencies_cm-1": [21, 36, 43, 320, 320, 444, 588, 717, 934], "highest_polar_longitudinal_frequency_cm-1": 821}, "structure": {"cell": {"a": 9.743, "b": 5.394, "c": 5.4, "beta": 123.5}, "sites": [["W", "4c", 0.25, 0.25, 0], ["O", "8f", 0.2427, 0.0094, 0.7514], ["F", "4e", 0, 0.7282, 0.25]], "relaxed_in": "r²SCAN+U (U = 3 eV on W)", "starting_structure": "a calculated one from the Materials Project"}, "ground_state": {"method": "r²SCAN+U", "program": "dft", "energy_above_hull_meV_per_atom": 60, "magnetic_order": "antiferromagnetic"}, "notes_on_the_results": {"notes": ["Perturbation theory here doesn't take r²SCAN with spin, so the electronic permittivity is HSE06's, on the same structure. The DFT code puts the error of ε∞ from its k-points at 0.15, or 2.1% of its mean, which is within the 5% that we allow.", "Of the 16.8 that the ions add to the mean permittivity, 5.79 comes from the vibration at 201 cm⁻¹ (kinetic energy 57% O and 40% W), 5.20 from that at 201 cm⁻¹ (47% W and 45% O) and 1.56 from that at 649 cm⁻¹ (94% O). The polar vibrations' mean frequency, weighted by what each adds and taken over inverse squares, is 233 cm⁻¹.", "The lowest optical vibration's kinetic energy is 69% F and 31% O, and the highest one's 100% O.", "The lowest vibration at Γ, at 21 cm⁻¹, is too near zero to tell whether the crystal would distort.", "Where the gap without exact exchange is narrow or closed, as it is here, HSE06's electronic permittivity can be far off.", "The structure's symmetry forbids piezoelectricity.", "For comparison, the crystal was relaxed again and calculated wholly in PBEsol, with a U of 6.2 eV on W. Its volume there is 1.1% larger, and its space group is I4/mcm. Its gap on the k-mesh is then 1.12 eV. That gives a mean electronic permittivity of 5.41 and a static one of 17.7, with the lowest vibration at 22 cm⁻¹. That relaxation, and any run in PBEsol with phonons or Berry phases, count in this record's times, but not in its values.", "HSE06's gap on its k-mesh is only 0.19 eV, though its direct gap is wider. Its states of the electrons weren't searched for this response, and a lower one could have a wider gap and another permittivity.", "The remaining notes are on the crystal's structure and ground state.", "The crystal lies 60 meV per atom above another structure of this formula, one from the Materials Project in space group Imm2.", "The lowest calculated mixture of competing phases rests on the fitted energy of W, with which that metal's compounds are usually off by 0.1 eV for each of its atoms, and seldom by over 0.3. Alloys and other metal-rich compounds of W are left out in r²SCAN+U, and one of them might lower the mixture."]}, "run_times": {"this_property": ["r²SCAN+U finite-difference Γ-point phonons with their ground state (16 atoms, 75 k-points, spin-polarised): 83 s on 16 vCPUs (AMD EPYC).", "r²SCAN+U single point with Berry-phase polarisation (16 atoms, 144 k-points, spin-polarised): 9 s on 16 vCPUs (AMD EPYC).", "r²SCAN+U single point with Berry-phase polarisation, 9 runs (16 atoms, 144 k-points, spin-polarised): 51 s to 3.3 min each on 4 vCPUs, summing to 14 min.", "r²SCAN+U single point with Berry-phase polarisation, 3 runs (16 atoms, 144 k-points, spin-polarised): 4 s each on one H100 GPU, summing to 12 s.", "HSE06 single point (16 atoms, 24 k-points, spin-polarised): 5.2 min on 16 vCPUs (AMD EPYC).", "HSE06 DFPT permittivity and Born charges with their ground state (16 atoms, 24 k-points, 480-point k-mesh for the field's response in a reduced basis, 18-point k-mesh for the exact exchange in that response, spin-polarised): 58 min on 32 vCPUs (Intel Xeon).", "PBEsol+U single point, 4 runs (16 atoms, spin-polarised): from 10 s (36 k-points) to 22 s (24 k-points, light settings) on 4 vCPUs, summing to 53 s.", "PBEsol+U search for the lowest filling of the orbitals, 2 runs (16 atoms, 12 k-points, spin-polarised, light settings): 7 to 29 s each on 4 vCPUs.", "PBEsol+U relaxation, 2 runs (16 atoms, spin-polarised): 36 s (150 k-points, 4 steps) and 38 s (36 k-points, 13 steps) on 4 vCPUs (Intel Xeon 6975P-C).", "PBEsol+U single point with band energies, 2 runs (16 atoms, 150 k-points, spin-polarised): 28 s (bands at 36 k-points) and 61 s (bands at 92 k-points) on 4 vCPUs (Intel Xeon).", "PBEsol+U DFPT Γ-point phonons, permittivity and Born charges with their ground state (16 atoms, 75 k-points, further k-points of its own for the field's response, spin-polarised): 2.6 min on 4 vCPUs (AMD EPYC 9R45).", "Together these used 34 vCPU-hours and 12 s of an H100."]}}